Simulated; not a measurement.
{"formula": "CsKTiSeS2", "space_group": "C2/m", "property": "refractive index and optical absorption", "method": {"name": "r²SCAN+rVV10 by independent particles, moved to HSE06's gap, without excitons, local fields, phonons or spin–orbit coupling", "program": "dft", "known_error": "In our tests on 54 crystals with direct gaps over 1.2 eV, it missed the refractive index measured below the gap by 3% on average, while Abbe numbers were about a quarter too high, and absorption near the edge was often only half the measured."}, "notes": ["The onsets share the error of HSE06's gap. In our tests on 150 semiconductors to which it gave 1 to 4 eV, HSE06 missed the measured gap by 0.3 eV on average, and was up to about 1 eV too narrow in ionic ones.", "The remaining notes are on the crystal's structure and ground state.", "The gap in r²SCAN+rVV10 is typically 20 to 30% too narrow, by our tests."], "values": {"refractive_index_at_long_wavelengths": 2.07, "electronic_permittivity": 4.3, "refractive_index_at_589_nm": 2.23, "refractive_index_at_589_nm_by_polarisation": {"along b": 2.06, "at 5° from c": 2.29, "nearly perpendicular to the bc plane": 2.33}, "birefringence_at_long_wavelengths": 0.228, "birefringence_at_589_nm": 0.276, "abbe_number": null, "onset_of_direct_absorption_at_1_per_μm_eV": 2.44, "onset_above_band_gap_eV": 0.2, "onset_of_direct_absorption_at_10_per_μm_eV": 3.34, "direct_absorption_at_589_nm_per_μm": 0, "efficiency_of_an_ideal_solar_cell_0.5_μm_thick_by_direct_absorption_percent": 12.1}, "structure": {"cell": {"a": 13.861, "b": 7.053, "c": 9.983, "beta": 127.32}, "sites": [["Cs", "4i", 0.1902, 0, 0.8145], ["K", "4i", 0.4154, 0, 0.6501], ["Ti", "4i", 0.1211, 0, 0.1872], ["Se", "4i", 0.3157, 0, 0.2576], ["S", "4g", 0, 0.244, 0], ["S", "4i", 0.1259, 0, 0.4105]], "relaxed_in": "r²SCAN+rVV10", "starting_structure": "a calculated one from the Open Quantum Materials Database"}, "ground_state": {"method": "r²SCAN+rVV10", "program": "dft", "energy_above_hull_meV_per_atom": 41, "magnetic_order": "none"}, "notes_on_the_results": {"notes": ["Every transition is moved up by 0.73 eV, which makes the least direct gap 2.24 eV, as in HSE06. That is also its band gap.", "The transition across r²SCAN+rVV10's least direct gap, at Γ, is forbidden or nearly so: its Kane energy 2|p|²/m is under 0.01 eV. The first transition at that point whose mean Kane energy is 1 eV or more lies 1.98 eV higher.", "Some polarisation reaches 1 per μm at 2.40 eV, and at 3.36 eV all of them do, a spread of 0.97 eV. The first polarisation lies at 26° from c and the last at 24° from c, 50° apart. In between, the strongest absorption falls back to 1.6 per μm, at 2.51 eV.", "Up to 9 eV, the mean ε₂, smoothed by 0.1 eV, has 5 peaks, of which the lowest in energy and the most prominent are 0.58 at 2.7 eV, 6.4 at 4.2 eV, 4.3 at 5.2 eV and 3.6 at 7.0 eV.", "The mean index rises by 0.2135 from 656 to 486 nm, for an Abbe number of 5.8, which doesn't count, since the crystal absorbs at or near those wavelengths.", "Sunlight (AM1.5G) offers 9.9 mA/cm² above the band gap of 2.24 eV, of which a film 500 nm thick on a mirror, with no reflection at its front, absorbs 6.8. With only the radiative loss of a perfect absorber with that gap, a film's efficiency would be 12.1%.", "The remaining notes are on the crystal's structure and ground state.", "The crystal's relaxation began in space group P-1 with 12 atoms in the primitive cell, and ended within 0.03 Å of the higher symmetry of space group C2/m."]}, "run_times": {"this_property": ["HSE06 single point with band energies (12 atoms, 36 k-points, bands at 7 k-points): 17 s on 32 vCPUs (Intel Xeon).", "r²SCAN+rVV10 single point with independent-particle optics (12 atoms, 48 k-points, 136 bands, k·p interpolation between the k-points): 24 s on 16 vCPUs (AMD EPYC).", "r²SCAN+rVV10 single point with independent-particle optics (12 atoms, 48 k-points, 1 k-point for the optics, 34 empty bands): 25 s on 16 vCPUs (Intel Xeon).", "Together these used 22 vCPU-minutes."]}}